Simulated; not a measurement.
{"formula": "Cs2HgBr", "space_group": "Cmcm", "property": "orbital make-up of the electronic states", "method": {"name": "r²SCAN+rVV10, with Löwdin's projections of the states", "program": "our DFT code", "known_error": "In our tests on 61 crystals, our DFT code and VASP agreed within 0.05 eV on a centre and 1 point on a share nine times in ten, but another choice of orbitals often changes a share by 10 to 60% of itself, and typically moves a centre by 0.1 eV, or by 0.3 for an early metal's d and 0.7 for a metal's p."}, "notes": ["Our DFT code projects the states on free atoms' orbitals, made orthogonal by Löwdin's method, and our own script averages over energy, so counts and shares are approximate.", "A shell's centre is the mean energy of the middle 80% of its filled states, over all its element's atoms, and its marks are the means around their 10% and 90% points. Its count includes its share of the bonds, so a formally empty shell has one too.", "Energies are from the Fermi level, and states are counted down to −17 eV. A shell may have gaps between its marks, so its centre is a mean and needn't be a level. Weight in a distant band can pull a mark far out, and the centre too.", "Densities of states are of both spins, and are converged to about 5%, except beside narrow peaks and in dips. Those at the Fermi level are averaged over about 0.1 eV, so beside a steep edge they take in its tail.", "The empty d shell of Cs isn't projected on, though those of Ca, Sr and Ba are. So the other atoms' figures take in part of that weight, and can read up to about a fifth higher than they would beside one of those three.", "These states are calculated without spin–orbit coupling, which would split Br 4p, Cs 5p and Hg 5d."], "caution": "Some of these results are doubtful; see the notes after them.", "structure": {"cell": {"a": 5.207, "b": 29.098, "c": 5.078}, "sites": [["Cs", "4c", 0, 0.07, 0.25], ["Cs", "4c", 0, 0.3156, 0.25], ["Hg", "4c", 0, 0.4725, 0.25], ["Br", "4c", 0, 0.1931, 0.25]], "relaxed_in": "r²SCAN+rVV10", "starting_structure": "a calculated one from the Alexandria database"}, "values": {"filled_shells": {"Cs 5p": {"electrons_per_atom": 6.0, "centre_eV": -10.75, "lower_mark_eV": -10.9, "upper_mark_eV": -10.6}, "Hg 5d": {"electrons_per_atom": 10.0, "centre_eV": -7.79, "lower_mark_eV": -8.3, "upper_mark_eV": -7.3}, "Br 4p": {"electrons_per_atom": 5.8, "centre_eV": -4.74, "lower_mark_eV": -5.0, "upper_mark_eV": -4.6}}, "states_at_the_fermi_level_per_eV_per_atom": 0.49, "mean_states_per_eV_per_atom_in_ranges_from_the_fermi_level": {"−1.5 to 0 eV": 0.17, "−0.3 to 0 eV": 0.32, "0 to 0.3 eV": 0.55, "0 to 1.5 eV": 0.63}, "shares_at_the_fermi_level_percent": {"Br 4p": 1, "the rest": 99}, "states_at_the_fermi_level_per_eV_per_atom_of_its_element": {"Hg 5d": 0.004, "Br 4p": 0.016}}, "ground_state": {"method": "r²SCAN+rVV10", "program": "our DFT code", "energy_above_hull_meV_per_atom": 53, "magnetic_order": "none"}, "notes_on_the_results": {"notes": ["Within 1.5 eV of the Fermi level the density of states, per eV and atom and averaged over about 0.1 eV, is highest (0.97) at +1.45 eV. Unaveraged, it is under 0.002, as in a gap or a very light band, from about −2.63 to −1.03 eV.", "The rest of the states lies in shells that aren't named, such as most elements' outer s, or in no orbital, as between the atoms. At the Fermi level it is so large that the named shells are a poor description. Most metals' empty p shells aren't projected on, so their neighbours' counts and shares take in part of that weight."]}, "run_times": {"this_property": ["Our DFT code, r²SCAN+rVV10 single point with density of states (8 atoms, 7×7×7 k-mesh, 13×13×13 k-mesh for the density of states): 37 s on 16 vCPUs (AMD EPYC)."]}}